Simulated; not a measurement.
{"material": "amorphous SiO₂/largely crystalline HfO₂ with an oxide layer of 75% Y and 25% Eu", "family": "dipole layers between amorphous silica and largely crystalline hafnia", "design": {"dopant": "Y", "codopant": "Eu", "share": 25}, "added_cations_1e14_per_cm2": {"Eu": 1.81, "Y": 5.44}, "method": "Learned potentials made this structure. NEP89 quenched the two films, and PET-MAD relaxed them, and then, with every mass set to 25 u, melted the middle of the stack at 5000 K, held it at 3200 K for 4.5 ps, cooled it to 1400 K in 9 ps and then to 100 K, and relaxed it. r²SCAN in VASP at 420 eV (PAW, Γ point, dipole correction) then relaxed it for up to 12 steps, towards 0.12 eV/Å. Atoms tagged 0 stayed where the potentials put them, and those tagged 2 moved as one body. A threshold shift is the vacuum step of a blank, which is the same stack with a layer of HfO₂, less this stack's. The learned potential is poor for open 4f shells, so it melted Y in place of Eu, and only the DFT relaxation tells the two apart. There Eu is trivalent, with its 4f electrons held in the core, so their levels are left out of the gap. Our DFT code has no PAW file of Eu, Gd or Yb with 4f in the core, so VASP calculated these cells. The undoped ones are our DFT code's.", "check_against_measurements": "This method missed its check: for six elements, differences between mean shifts were 0.32 V off, where 0.25 was allowed and predicting no change gives 0.44. That supports a large change's direction, and not its size. The other quantities are unchecked. No measured shift was compared for Eu. Measured with Y alone, in other stacks: −0.14 V for 0.1 nm of its oxide, and −0.22 V for 0.7 nm (Zheng et al., IEEE Transactions on Electron Devices, 2022).", "limits": "There is no silicon channel, gate metal or fixed charge, and the layer was put at the interface by hand. The potentials have no explicit long-range electrostatics. PET-MAD's energies favour large dipoles more than r²SCAN's do, so it probably exaggerates differences between layers. The slab's free faces can set its gap. The melt's height is fixed by an assumed volume for each oxide, which the added thickness mostly repeats.", "note": "This is one small glass. Its step scatters from glass to glass by 0.6 to 1.2 V, depending on the layer, so only the mean of many is a prediction. A state's shares are of its weight inside VASP's PAW spheres, and another division would give other shares.", "zero_of_the_shifts": "The blank only adds HfO₂ to HfO₂, which should shift nothing, yet its vacuum step lies 0.26 ± 0.05 V from that of the stack with no layer, for an unknown cause. So the zero of these shifts is unsure by about that much, and those from the blank were mostly more negative than the measured ones.", "threshold_shift_of_all_cells_V": {"mean": -0.601, "standard_error": 0.073, "cells": 128, "mean_from_the_stack_with_no_layer": -0.336}, "r2SCAN": {"vacuum_step_hafnia_less_silica_eV": -1.278, "slab_gap_eV": 4.261, "highest_filled_state_shares": {"O": 0.91, "Si": 0.0, "Hf": 0.07, "Y": 0.01, "Eu": 0.01}, "lowest_empty_state_shares": {"O": 0.14, "Si": 0.0, "Hf": 0.86, "Y": 0.0, "Eu": 0.0}, "threshold_shift_V": 0.272, "largest_force_left_eV_per_angstrom": 0.178, "dopants": {"Eu": {"effective_coordination_number": 4.37, "oxygen_bond_angstrom": 2.288, "share_of_its_oxygens_on_Si": 0.5, "share_of_its_oxygens_on_Hf": 0.5}, "Y": {"effective_coordination_number": 5.76, "oxygen_bond_angstrom": 2.302, "share_of_its_oxygens_on_Si": 0.38, "share_of_its_oxygens_on_Hf": 0.69}}, "Si_O_Si_bridges": 42, "oxygens_on_one_Si": 12, "O_O_bonds": 0}, "structure_from_the_learned_potentials": {"cell_angstrom": [10.5, 10.5, 29.0], "elements": "O Si O Si O O O O O O Si O Si O O O O Si O Si O O O Si O O Si O O O O Si Si Si O O Si O Si O O O O O O O Si Si Si O Si O Si Si O Si O O O O Si O Si Si O O O O O O Si O O Hf O O Hf Hf Hf Hf O Hf O O Hf O Hf Hf Hf Hf O Hf O O O Hf O O Hf Hf O O O O O O O O O O O Hf Hf O O O O O Hf O Hf Hf O Hf Hf O O O Hf O O O O O O O Hf O O O O O O O Y O O O Y Y O O O Y Eu O O Y Y O O Eu O O", "tags": "01110011101001001010010001100110000011100011000111010000011110111111101121121222211212222111122112211222212212121121222121121112222112111112121111111111111111111111", "positions_angstrom": [[3.092, 1.121, 7.615], [1.554, 10.052, 11.15], [7.097, 3.725, 13.151], [6.438, 9.959, 10.969], [2.183, 6.984, 5.823], [3.866, 6.94, 7.864], [1.81, 2.374, 9.42], [5.012, 3.174, 17.609], [3.738, 2.756, 11.082], [9.058, 6.115, 8.533], [4.112, 1.279, 11.692], [5.565, 9.463, 7.456], [1.804, 0.98, 8.58], [1.813, 8.564, 11.629], [3.583, 2.873, 5.801], [0.832, 9.074, 6.462], [10.473, 10.394, 11.354], [8.568, 6.41, 7.022], [1.911, 10.217, 9.575], [7.041, 9.083, 8.018], [3.903, 4.361, 8.098], [4.653, 8.23, 15.892], [1.005, 6.893, 8.135], [4.42, 4.039, 6.583], [9.868, 6.897, 6.133], [6.011, 8.883, 12.06], [9.282, 0.982, 11.285], [9.535, 0.22, 5.454], [8.294, 2.97, 8.083], [1.272, 3.526, 11.69], [5.145, 0.458, 10.685], [8.001, 0.454, 5.987], [0.483, 0.132, 6.189], [3.167, 1.306, 6.01], [6.786, 10.088, 5.249], [8.024, 4.979, 6.4], [6.505, 4.6, 14.464], [0.552, 6.478, 10.756], [1.465, 7.042, 12.119], [7.524, 7.674, 7.264], [7.779, 2.079, 5.808], [0.487, 0.898, 7.635], [6.974, 9.174, 9.628], [0.592, 6.945, 13.482], [7.997, 10.326, 7.516], [5.934, 3.531, 6.79], [3.774, 6.914, 6.22], [9.121, 3.337, 9.436], [2.391, 3.478, 10.467], [2.577, 0.576, 11.97], [7.532, 3.424, 6.732], [8.449, 1.355, 15.605], [3.947, 5.738, 8.971], [5.308, 9.598, 5.859], [4.627, 8.132, 5.508], [0.841, 7.464, 6.611], [4.285, 0.281, 5.442], [8.172, 3.95, 10.625], [7.751, 0.391, 11.538], [5.862, 0.468, 15.905], [0.087, 3.299, 12.755], [4.343, 5.45, 5.756], [0.088, 5.994, 9.24], [8.086, 4.63, 12.095], [10.447, 4.319, 9.291], [5.462, 5.795, 14.105], [2.704, 5.028, 9.985], [5.084, 6.147, 9.986], [9.532, 2.052, 12.484], [1.712, 0.873, 5.377], [4.237, 3.248, 16.13], [2.999, 6.556, 12.638], [3.71, 3.151, 21.745], [4.092, 10.131, 16.232], [9.565, 4.572, 12.83], [8.91, 8.398, 23.699], [1.324, 8.511, 18.168], [10.207, 3.147, 23.327], [2.296, 8.399, 22.226], [4.959, 3.147, 23.329], [6.431, 10.147, 21.937], [9.54, 10.134, 16.088], [8.011, 10.115, 17.88], [8.96, 6.646, 21.741], [9.076, 10.142, 19.614], [8.91, 1.4, 23.699], [10.207, 6.646, 23.327], [10.208, 10.146, 23.328], [7.544, 1.397, 22.223], [1.165, 1.453, 18.39], [2.883, 8.436, 19.962], [3.879, 3.162, 19.594], [4.991, 4.791, 19.778], [8.959, 10.146, 21.742], [3.661, 8.4, 23.702], [9.076, 3.154, 19.604], [10.406, 8.161, 19.525], [3.661, 4.904, 23.703], [2.295, 4.9, 22.227], [3.777, 6.505, 19.573], [10.275, 5.121, 19.467], [0.851, 4.897, 23.749], [3.661, 1.4, 23.702], [8.911, 4.899, 23.7], [1.182, 6.649, 21.938], [2.279, 6.645, 18.074], [8.961, 3.147, 21.741], [6.104, 8.396, 23.747], [0.692, 1.372, 16.37], [6.432, 3.147, 21.938], [2.422, 3.144, 18.16], [4.958, 10.146, 23.328], [1.579, 1.025, 14.642], [2.484, 4.893, 20.049], [6.103, 1.397, 23.75], [2.516, 1.333, 20.051], [1.182, 3.147, 21.94], [1.182, 10.149, 21.939], [7.545, 4.897, 22.224], [10.44, 3.095, 18.045], [2.294, 1.398, 22.228], [8.965, 6.711, 19.643], [7.85, 8.454, 20.119], [7.544, 8.398, 22.224], [3.898, 10.309, 19.637], [3.432, 1.873, 15.798], [5.203, 9.841, 18.199], [3.71, 10.148, 21.744], [4.958, 6.646, 23.327], [6.431, 6.647, 21.937], [3.71, 6.65, 21.743], [7.797, 4.895, 20.087], [7.792, 4.949, 15.399], [0.853, 8.398, 23.751], [0.024, 10.198, 18.088], [2.634, 10.23, 17.918], [1.224, 4.83, 18.125], [7.882, 3.181, 17.949], [3.491, 4.67, 15.938], [0.853, 1.396, 23.751], [0.457, 8.239, 16.437], [6.103, 4.896, 23.749], [5.264, 6.891, 18.332], [0.043, 10.36, 14.389], [9.523, 3.249, 16.047], [9.489, 1.83, 9.93], [2.748, 9.956, 14.849], [8.357, 8.575, 15.625], [3.512, 6.576, 14.896], [6.515, 4.995, 18.223], [8.007, 6.653, 17.904], [7.816, 1.364, 20.015], [5.043, 1.502, 19.672], [6.663, 8.347, 17.222], [6.688, 1.415, 14.135], [0.669, 2.952, 14.216], [10.297, 1.426, 19.878], [5.435, 6.823, 11.946], [6.572, 1.319, 18.0], [4.859, 1.362, 13.093], [7.46, 6.072, 12.13], [9.752, 6.832, 15.198], [0.206, 5.203, 16.418], [5.655, 3.33, 15.157]]}, "structure_after_r2SCAN": {"cell_angstrom": [10.5, 10.5, 29.0], "elements": "O Si O Si O O O O O O Si O Si O O O O Si O Si O O O Si O O Si O O O O Si Si Si O O Si O Si O O O O O O O Si Si Si O Si O Si Si O Si O O O O Si O Si Si O O O O O O Si O O Hf O O Hf Hf Hf Hf O Hf O O Hf O Hf Hf Hf Hf O Hf O O O Hf O O Hf Hf O O O O O O O O O O O Hf Hf O O O O O Hf O Hf Hf O Hf Hf O O O Hf O O O O O O O Hf O O O O O O O Y O O O Y Y O O O Y Eu O O Y Y O O Eu O O", "tags": "01110011101001001010010001100110000011100011000111010000011110111111101121121222211212222111122112211222212212121121222121121112222112111112121111111111111111111111", "positions_angstrom": [[3.092, 1.121, 7.615], [1.418, 9.976, 11.035], [7.026, 3.619, 12.858], [6.353, 9.996, 10.878], [2.183, 6.984, 5.823], [3.866, 6.94, 7.864], [1.79, 2.361, 9.407], [4.962, 2.923, 17.172], [3.663, 2.729, 11.068], [9.058, 6.115, 8.533], [3.962, 1.211, 11.601], [5.565, 9.463, 7.456], [1.804, 0.98, 8.58], [1.697, 8.515, 11.542], [3.583, 2.873, 5.801], [0.832, 9.074, 6.462], [10.324, 10.283, 11.117], [8.568, 6.41, 7.022], [1.917, 10.17, 9.509], [7.041, 9.083, 8.018], [3.903, 4.361, 8.098], [4.539, 7.967, 15.472], [1.005, 6.893, 8.135], [4.42, 4.039, 6.583], [9.868, 6.897, 6.133], [6.032, 9.02, 12.092], [9.242, 0.972, 11.133], [9.535, 0.22, 5.454], [8.294, 2.97, 8.083], [1.188, 3.618, 11.565], [5.019, 0.429, 10.56], [8.001, 0.454, 5.987], [0.483, 0.132, 6.189], [3.167, 1.306, 6.01], [6.786, 10.088, 5.249], [8.024, 4.979, 6.4], [6.3, 4.357, 14.181], [0.535, 6.401, 10.703], [1.575, 6.945, 11.952], [7.524, 7.674, 7.264], [7.779, 2.079, 5.808], [0.487, 0.898, 7.635], [6.937, 9.132, 9.622], [0.926, 6.646, 13.41], [7.997, 10.326, 7.516], [5.934, 3.531, 6.79], [3.774, 6.914, 6.22], [9.206, 3.361, 9.354], [2.362, 3.497, 10.416], [2.366, 0.565, 11.883], [7.532, 3.424, 6.732], [8.386, 1.124, 15.254], [3.947, 5.738, 8.971], [5.308, 9.598, 5.859], [4.627, 8.132, 5.508], [0.841, 7.464, 6.611], [4.285, 0.281, 5.442], [8.357, 4.048, 10.566], [7.666, 0.482, 11.362], [5.831, 0.124, 15.514], [0.096, 3.238, 12.669], [4.343, 5.45, 5.756], [0.096, 5.97, 9.18], [8.112, 4.615, 12.054], [10.533, 4.303, 9.098], [5.287, 5.569, 13.83], [2.693, 5.035, 9.944], [5.096, 6.137, 9.986], [9.532, 2.011, 12.344], [1.712, 0.873, 5.377], [4.1, 2.964, 15.744], [3.16, 6.574, 12.309], [3.694, 2.914, 21.235], [4.025, 9.86, 15.818], [9.526, 4.469, 12.947], [8.894, 8.161, 23.19], [1.292, 8.26, 17.727], [10.191, 2.91, 22.818], [2.28, 8.162, 21.717], [4.943, 2.91, 22.819], [6.414, 9.91, 21.428], [9.527, 9.897, 15.691], [8.002, 9.879, 17.413], [8.943, 6.409, 21.232], [9.028, 9.918, 19.148], [8.894, 1.163, 23.19], [10.191, 6.409, 22.818], [10.192, 9.909, 22.819], [7.528, 1.16, 21.714], [1.13, 1.202, 17.95], [2.848, 8.184, 19.477], [3.87, 2.925, 19.107], [4.958, 4.564, 19.258], [8.943, 9.909, 21.232], [3.645, 8.163, 23.193], [9.07, 2.943, 19.129], [10.406, 7.845, 19.061], [3.644, 4.667, 23.194], [2.278, 4.663, 21.718], [3.763, 6.263, 19.065], [10.244, 4.871, 18.985], [0.835, 4.66, 23.24], [3.644, 1.163, 23.192], [8.894, 4.662, 23.19], [1.166, 6.412, 21.429], [2.271, 6.408, 17.538], [8.944, 2.91, 21.231], [6.088, 8.159, 23.238], [0.595, 1.032, 15.976], [6.416, 2.91, 21.429], [2.396, 2.881, 17.71], [4.942, 9.909, 22.819], [1.551, 0.75, 14.258], [2.459, 4.673, 19.543], [6.087, 1.16, 23.24], [2.483, 1.084, 19.581], [1.165, 2.91, 21.43], [1.166, 9.912, 21.43], [7.529, 4.66, 21.714], [10.448, 2.854, 17.598], [2.278, 1.162, 21.718], [8.939, 6.465, 19.147], [7.834, 8.212, 19.632], [7.528, 8.161, 21.715], [3.859, 10.071, 19.162], [3.334, 1.551, 15.468], [5.164, 9.577, 17.76], [3.694, 9.911, 21.234], [4.942, 6.409, 22.818], [6.414, 6.41, 21.427], [3.694, 6.413, 21.234], [7.772, 4.672, 19.588], [7.5, 4.69, 15.227], [0.836, 8.161, 23.242], [0.02, 9.93, 17.731], [2.596, 9.97, 17.473], [1.215, 4.576, 17.656], [7.874, 2.932, 17.506], [3.307, 4.368, 15.571], [0.836, 1.16, 23.242], [0.358, 8.04, 16.023], [6.087, 4.659, 23.24], [5.248, 6.658, 17.845], [-0.036, 10.166, 13.948], [9.435, 3.011, 15.679], [9.543, 1.849, 9.83], [2.619, 9.64, 14.506], [8.29, 8.411, 15.149], [3.232, 6.35, 14.607], [6.515, 4.771, 17.675], [8.014, 6.456, 17.395], [7.781, 1.114, 19.541], [4.993, 1.253, 19.194], [6.615, 8.137, 16.726], [6.677, 1.065, 13.747], [0.763, 2.766, 14.033], [10.253, 1.211, 19.418], [5.49, 6.871, 11.936], [6.538, 1.074, 17.541], [4.624, 1.15, 13.022], [7.557, 6.086, 12.191], [9.62, 6.577, 14.79], [0.097, 4.981, 16.05], [5.466, 3.048, 14.735]]}, "run_times": ["melt and quench of 2 cells with the learned potential PET-MAD, 64 runs (164 atoms): 2,312 to 5,777 s each on 4 vCPUs (AMD EPYC, Intel Xeon).", "r²SCAN relaxation in VASP, 128 runs (164 atoms): 1,114 to 4,416 s each on 16 vCPUs (AMD EPYC, Intel Xeon).", "HSE06 single point in VASP, 4 runs (164 atoms): 1,417 to 2,151 s each on 16 vCPUs (AMD EPYC)."]}